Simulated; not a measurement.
{"formula": "Tl3WBr6", "space_group": "P2_1/c", "property": "Bader charges", "method": {"name": "r²SCAN+U+rVV10 (U = 3 eV on W), with Bader's analysis of the density", "program": "our DFT code", "known_error": "In our tests on over 100 crystals, our DFT code's and VASP's mean charges of an element differed by 0.01 e in the median, and by about 0.3 e at most, in perchlorates, where our DFT code's match a calculation with all the electrons."}, "notes": ["A Bader charge is not an oxidation state: in a salt it's usually smaller, and in an alloy it also counts how the atoms share the space.", "Our own script averages the atoms' charges, and gives any maximum of the density on a bond between two like atoms of a non-metal or metalloid to those atoms.", "The values leave out spin–orbit coupling.", "The remaining notes are on the crystal's structure and ground state.", "The magnetic orders were compared without spin–orbit coupling, which is strong on W, and can change which is lowest.", "r²SCAN+U+rVV10 can choose the wrong magnetic order, or give one to a crystal that really has none."], "caution": "The crystal's structure or ground state is in some doubt; see the notes after the results.", "values": {"mean_charges_e": {"Tl": 0.7, "W": 1.58, "Br": -0.61}, "mean_basin_volumes_Å3": {"Tl": 31.3, "W": 16.3, "Br": 35.5}}, "structure": {"cell": {"a": 7.115, "b": 8.484, "c": 12.389, "beta": 120}, "sites": [["Tl", "2a", 0, 0, 0], ["Tl", "4e", 0.1938, 0.0963, 0.7502], ["W", "2d", 0.5, 0, 0.5], ["Br", "4e", 0.1488, 0.1509, 0.4599], ["Br", "4e", 0.2927, 0.7298, 0.4302], ["Br", "4e", 0.4117, 0.0583, 0.2719]], "relaxed_in": "r²SCAN+U+rVV10 (U = 3 eV on W)", "starting_structure": "a guess, made by putting other elements into a known structure and scaling its cell"}, "ground_state": {"method": "r²SCAN+U+rVV10", "program": "our DFT code", "energy_above_hull_meV_per_atom": 0, "magnetic_order": "antiferromagnetic"}, "notes_on_the_results": {"notes": ["The remaining notes are on the crystal's structure and ground state.", "The spins lie 7.1 Å or more apart and hardly couple, so they would be paramagnetic at all but the lowest temperatures.", "The ground state's band edges weren't searched for again with spin–orbit coupling, so its gap with that may be too wide.", "The gap in r²SCAN+U+rVV10 may be too narrow, but a U on Mo or W can also open a gap in a crystal that is really a metal."]}, "run_times": {"this_property": ["Our DFT code, r²SCAN+U+rVV10 single point with Bader charges (40 atoms, 36 k-points, spin-polarised): 4.1 min on 16 vCPUs (Intel Xeon)."]}}